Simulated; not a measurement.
{"formula": "Ba2Pd3AuGe4", "space_group": "P-4m2", "property": "plasma frequency and Fermi velocity", "method": {"name": "r²SCAN", "program": "The DFT code and BoltzTraP2 26.3.1", "known_error": "In our tests on 28 metals, its plasma frequencies missed the measured ones by 13% in the median and were mostly too high, most of all in the magnets Fe and FeSn, at 1.7 and 2.6 times the measured."}, "notes": ["BoltzTraP2 interpolated the bands from 252 irreducible k-points. The sums over the Fermi surface are at 300 K, without spin–orbit coupling. The plasma frequency is Drude's, unscreened. All electrons are taken to have one mean free path λ, which isn't calculated. Correlations that make electrons heavier are left out."], "values": {"plasma_frequency_eV": 4.29, "rms_fermi_velocity_1e5_m_per_s": 5.49, "resistivity_times_mean_free_path_1e-16_ohm_m2": 15.5, "lowest_plasma_frequency_eV": 2.5, "highest_plasma_frequency_eV": 4.94, "resistivity_times_mean_free_path_along_best_axis_1e-16_ohm_m2": 11.6, "resistivity_times_mean_free_path_along_worst_axis_1e-16_ohm_m2": 49.1}, "structure": {"cell": {"a": 4.546, "c": 10.395}, "sites": [["Ba", "2g", 0, 0.5, 0.2546], ["Pd", "1a", 0, 0, 0], ["Pd", "2g", 0, 0.5, 0.6198], ["Au", "1b", 0.5, 0.5, 0], ["Ge", "1c", 0.5, 0.5, 0.5], ["Ge", "1d", 0, 0, 0.5], ["Ge", "2g", 0, 0.5, 0.8756]], "relaxed_in": "r²SCAN", "starting_structure": "a calculated one from the Alexandria database"}, "ground_state": {"method": "r²SCAN", "program": "dft", "energy_above_hull_meV_per_atom": 46, "magnetic_order": "none"}, "notes_on_the_results": {"notes": ["The plasma frequency is 4.94 eV in the ab plane and 2.50 along c, with a root mean square of 4.29. On their own k-mesh, these sums have 0.50 states per eV and atom at the Fermi level.", "The resistivity times λ is 11.6 × 10⁻¹⁶ Ω m² in the ab plane and 49.1 along c, with a harmonic mean of 15.5."]}, "run_times": {"this_property": ["r²SCAN single point with band energies (10 atoms, 196 k-points, bands at 50 k-points): 34 s on 4 vCPUs (Intel Xeon).", "r²SCAN single point with band energies, 4 runs (10 atoms, 196 k-points): from 19 s (bands at 105 k-points) to 67 s (bands at 320 k-points) on 16 vCPUs, summing to 2.1 min.", "BoltzTraP2, band interpolation and Boltzmann transport, 3 runs (10 atoms, 7 bands): from 4 s (252 irreducible k-points) to 8 s (50 irreducible k-points) on 4 vCPUs (AMD EPYC), summing to 19 s.", "Together these used 37 vCPU-minutes."]}}